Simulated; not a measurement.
{"material": "Tl on ZnTe(110)", "family": "semiconductors under one contact", "design": {"semiconductor": "ZnTe", "face": "(110)", "contact": "Tl"}, "name": "Tl on ZnTe(110)", "semiconductor": "ZnTe", "semiconductor_face": "(110)", "contact": "Tl", "contact_structure": "hcp", "contact_space_group": "P6_3/mmc", "spin": "none, so any magnetic order is left out", "terminating_element": null, "segregated_element": null, "method": "Periodic cells of alternating semiconductor and contact, each with two interfaces and its own orientation of the contact, which takes the strain. The learned potential PET-MAD chose each cell's endings and arrangement. Our DFT code then relaxed all but the semiconductor's middle in r²SCAN (PAW, 480 eV). A barrier joins r²SCAN's Fermi level to the bulk's HSE06 band edges through the electrostatic potential in that middle, with spin–orbit coupling in the valence edge. It and the interface energy are means of the cell's two interfaces. The interface energy is against the bulk semiconductor and the strained contact, whose strain energy is the learned potential's, at the chemical potentials given, and against the pure element for any added atoms. A relaxation has settled once its forces are under 0.12 eV/Å and the next step promises under 0.03 eV, or once they are under 0.35 eV/Å and two steps have gained under 0.03 eV.", "check_against_measurements": {"summary": "The calculated electron barriers were compared with 84 published values, for cleanly laid metals and a few silicides on 16 semiconductors, and their difference between two semiconductors under one contact was 0.42 eV off (root mean square), or 0.38 eV without two partly finished cases. Diamond, SiC, GaN and ZnO were then set aside, as their barriers had been 0.6 to 1.2 eV off in separate checks of changing the contact, and on the other eleven it was 0.30 eV off, against 0.58 eV for predicting none, with barriers that were 0.16 eV too low on average, and nearly 0.4 eV on ZnS, ZnTe and CdTe. The difference between two contacts on one III–V crystal was worse than predicting none, and so was that between two nitrides or other such compounds on Si or Ge. On Ge, counting a later comparison, six of the seven contacts that were calculated under 0.35 eV measure 0.49 to 0.60. The ordered alloys, InAs, GaSb, AlSb, AlP, BP, BAs, BeTe, CdSe, the polar faces of CdS, compound contacts on any of these but Si and Ge, hole barriers, interface energies and the effect of changing the face are unchecked.", "properties": {"electron barrier": {"bar": "missed, with an error in a change of 0.42 eV, against a bar of 0.40 and 1.50 for predicting no change, once two partly finished cases are counted", "least_change_taken_as_resolved": "0.45 eV"}}, "failed": {"a barrier's change between two contacts on one III–V crystal": "an error in a change of 0.22 eV, against a bar of 0.40 and 0.17 for predicting no change", "a barrier's change between two nitrides or other such compounds on Si or Ge": "an error in a change of 0.36 eV, against a bar of 0.40 and 0.26 for predicting no change"}}, "notes": ["every interface is clean and at 0 K; the search lets the outer 3 to 4 Å of each crystal mix, which for a reactive metal can take up most or all of the contact, as that may be only 11 Å thick", "the search is short and can miss the lowest arrangement, and the barriers have no image lowering or band bending", "the k-mesh is shifted to leave out the zone's centre, so states at a band's very edge aren't sampled; a negative barrier means that the Fermi level lies in the band, and its size is rough", "VASP supplied the band edges' small steps from the k-mesh to the true extrema, and the spin–orbit shift"], "caution": "Some of these results are doubtful; see the notes after them.", "electron_barrier_eV": 1.25, "hole_barrier_eV": 0.71, "hse06_band_gap_eV": 1.96, "interface_energy_J_per_m2": 0.19, "values_are": "means over the cells", "cells_without_a_result": 0, "barrier_standard_error_eV": 0.09, "barrier_standard_error_is": "from the difference between a cell's two interfaces", "chemical_potentials_against_the_elements_eV": {"Zn": -0.57, "Te": -0.57, "Tl": 0.0}, "cells": [{"contact_face": "(10-10)", "contact_strains_percent": [5.9, -4.9], "area_angstrom2": 79.3, "formula": "Te39Tl32Zn33", "electron_barrier_eV": 1.14, "hole_barrier_eV": 0.82, "interface_energy_J_per_m2": 0.12, "rough_electron_barriers_at_the_semiconductors_upper_and_lower_faces_from_the_field_in_its_middle_eV": [1.27, 1.01], "k_mesh": [4, 4, 1], "largest_force_eV_per_angstrom": 0.068, "relaxation_settled": true, "thickest_mixed_layer_angstrom": 4.0, "contact_atoms": 32, "contact_atoms_over_3.6_angstrom_from_the_semiconductors": 14, "structure_from_the_learned_potential": {"lattice_angstrom": [[4.324, 6.115, 0.0], [-8.647, 6.115, 0.0], [1.613, -6.928, 39.969]], "species": ["Tl", "Te", "Tl", "Tl", "Tl", "Tl", "Tl", "Tl", "Tl", "Tl", "Tl", "Te", "Te", "Tl", "Te", "Zn", "Zn", "Te", "Te", "Zn", "Te", "Te", "Zn", "Zn", "Zn", "Te", "Te", "Te", "Te", "Zn", "Zn", "Zn", "Te", "Te", "Te", "Zn", "Zn", "Zn", "Te", "Te", "Te", "Zn", "Zn", "Zn", "Te", "Te", "Te", "Zn", "Zn", "Zn", "Te", "Te", "Te", "Zn", "Zn", "Zn", "Te", "Te", "Te", "Zn", "Zn", "Zn", "Zn", "Te", "Te", "Te", "Zn", "Zn", "Te", "Zn", "Zn", "Te", "Zn", "Te", "Zn", "Te", "Te", "Zn", "Te", "Zn", "Tl", "Te", "Te", "Tl", "Tl", "Tl", "Tl", "Te", "Tl", "Tl", "Tl", "Tl", "Tl", "Tl", "Tl", "Tl", "Tl", "Tl", "Tl", "Tl", "Tl", "Tl", "Tl", "Tl"], "cartesian_positions_angstrom": [[-3.618, 10.5, -16.508], [-1.142, 4.262, -15.088], [1.13, 7.185, -16.054], [-5.444, 7.735, -15.863], [-4.453, 4.528, -15.921], [-2.055, 7.51, -15.511], [0.017, 1.203, -14.876], [-3.399, 2.672, -12.965], [1.018, 5.12, -12.962], [-4.004, 10.116, -13.074], [-4.423, 5.882, -12.756], [-6.594, 8.138, -12.193], [-2.055, 7.842, -12.104], [-0.837, 1.244, -11.193], [0.011, 4.722, -9.823], [2.144, 3.132, -9.715], [-2.128, 9.13, -9.776], [-4.364, 4.655, -9.759], [-4.296, 10.737, -9.755], [-2.157, 3.431, -9.275], [-6.481, 7.668, -7.599], [-2.182, 7.656, -7.586], [-0.046, 6.118, -7.556], [-4.335, 6.128, -7.544], [-8.585, 6.093, -7.546], [2.174, 7.6, -7.55], [-4.324, 4.586, -5.405], [-4.324, 10.701, -5.405], [0.0, 4.586, -5.405], [-2.162, 9.172, -5.405], [-6.486, 9.172, -5.405], [-2.162, 3.057, -5.405], [-2.162, 7.643, -3.243], [-6.486, 7.643, -3.243], [-2.162, 1.529, -3.243], [-4.324, 6.115, -3.243], [-8.647, 6.115, -3.243], [0.0, 6.115, -3.243], [-4.324, 4.586, -1.081], [-4.324, 10.701, -1.081], [0.0, 4.586, -1.081], [-2.162, 9.172, -1.081], [-6.486, 9.172, -1.081], [-2.162, 3.057, -1.081], [-2.162, 7.643, 1.081], [-6.486, 7.643, 1.081], [-2.162, 1.529, 1.081], [-4.324, 6.115, 1.081], [-8.647, 6.115, 1.081], [0.0, 6.115, 1.081], [-4.324, 4.586, 3.243], [-4.324, 10.701, 3.243], [0.0, 4.586, 3.243], [-2.162, 9.172, 3.243], [-6.486, 9.172, 3.243], [-2.162, 3.057, 3.243], [-2.162, 7.643, 5.405], [-6.486, 7.643, 5.405], [-2.162, 1.529, 5.405], [-4.324, 6.115, 5.405], [-8.647, 6.115, 5.405], [0.0, 6.115, 5.405], [-2.155, 9.212, 7.512], [-4.308, 4.589, 7.558], [-0.003, 4.57, 7.563], [-4.333, 10.702, 7.576], [-6.488, 9.161, 7.576], [-2.158, 3.028, 7.59], [-2.13, 7.619, 9.637], [-4.359, 6.178, 9.661], [0.049, 6.056, 9.737], [-6.521, 7.66, 9.762], [-4.335, 12.213, 9.751], [2.162, 7.634, 9.782], [-2.094, 9.512, 11.432], [-4.261, 4.756, 11.875], [0.037, 4.578, 11.957], [-2.18, 3.117, 11.901], [-4.327, 10.722, 11.958], [-6.424, 9.078, 12.009], [-1.047, 7.308, 13.294], [-6.425, 7.72, 14.321], [-2.5, 2.124, 14.378], [3.903, 6.003, 14.965], [-3.637, 8.992, 15.06], [-4.927, 4.788, 15.032], [0.141, 3.954, 15.289], [-2.331, 6.313, 16.12], [0.572, 7.341, 17.295], [-5.804, 7.409, 17.959], [-4.007, 10.29, 18.109], [-1.76, 4.209, 18.422], [-5.008, 4.257, 18.474], [1.482, 4.378, 18.633], [-0.48, 1.165, 18.37], [-2.409, 7.611, 19.228], [-4.865, 8.685, 21.405], [-0.579, 5.541, 21.211], [-7.076, 5.422, 20.881], [-3.176, 2.207, 20.653], [0.474, 2.349, 21.246], [-3.839, 5.524, 21.447], [2.719, 5.641, 21.442], [-1.643, 8.914, 22.552]]}, "structure_relaxed_in_r2scan": {"lattice_angstrom": [[4.324, 6.115, 0.0], [-8.647, 6.115, 0.0], [1.607, -6.791, 40.051]], "species": ["Tl", "Te", "Tl", "Tl", "Tl", "Tl", "Tl", "Tl", "Tl", "Tl", "Tl", "Te", "Te", "Tl", "Te", "Zn", "Zn", "Te", "Te", "Zn", "Te", "Te", "Zn", "Zn", "Zn", "Te", "Te", "Te", "Te", "Zn", "Zn", "Zn", "Te", "Te", "Te", "Zn", "Zn", "Zn", "Te", "Te", "Te", "Zn", "Zn", "Zn", "Te", "Te", "Te", "Zn", "Zn", "Zn", "Te", "Te", "Te", "Zn", "Zn", "Zn", "Te", "Te", "Te", "Zn", "Zn", "Zn", "Zn", "Te", "Te", "Te", "Zn", "Zn", "Te", "Zn", "Zn", "Te", "Zn", "Te", "Zn", "Te", "Te", "Zn", "Te", "Zn", "Tl", "Te", "Te", "Tl", "Tl", "Tl", "Tl", "Te", "Tl", "Tl", "Tl", "Tl", "Tl", "Tl", "Tl", "Tl", "Tl", "Tl", "Tl", "Tl", "Tl", "Tl", "Tl", "Tl"], "cartesian_positions_angstrom": [[-3.471, 10.7, -16.426], [-1.021, 4.377, -15.221], [1.033, 7.096, -16.004], [-5.538, 7.714, -16.024], [-4.405, 4.487, -15.788], [-2.205, 7.582, -15.602], [-0.043, 1.267, -14.864], [-3.339, 2.737, -13.081], [1.051, 5.132, -12.973], [-3.916, 10.061, -13.107], [-4.42, 5.933, -12.73], [-6.612, 8.148, -12.208], [-1.971, 7.82, -12.094], [-0.865, 1.218, -11.187], [-0.005, 4.694, -9.806], [2.143, 3.115, -9.745], [-2.122, 9.104, -9.795], [-4.368, 4.648, -9.742], [-4.3, 10.711, -9.754], [-2.176, 3.444, -9.212], [-6.488, 7.668, -7.593], [-2.185, 7.655, -7.573], [-0.058, 6.107, -7.573], [-4.344, 6.126, -7.559], [-8.584, 6.075, -7.57], [2.165, 7.584, -7.532], [-4.324, 4.586, -5.405], [-4.324, 10.701, -5.405], [0.0, 4.586, -5.405], [-2.162, 9.172, -5.405], [-6.486, 9.172, -5.405], [-2.162, 3.057, -5.405], [-2.162, 7.643, -3.243], [-6.486, 7.643, -3.243], [-2.162, 1.529, -3.243], [-4.324, 6.115, -3.243], [-8.647, 6.115, -3.243], [0.0, 6.115, -3.243], [-4.324, 4.586, -1.081], [-4.324, 10.701, -1.081], [0.0, 4.586, -1.081], [-2.162, 9.172, -1.081], [-6.486, 9.172, -1.081], [-2.162, 3.057, -1.081], [-2.162, 7.643, 1.081], [-6.486, 7.643, 1.081], [-2.162, 1.529, 1.081], [-4.324, 6.115, 1.081], [-8.647, 6.115, 1.081], [0.0, 6.115, 1.081], [-4.324, 4.586, 3.243], [-4.324, 10.701, 3.243], [0.0, 4.586, 3.243], [-2.162, 9.172, 3.243], [-6.486, 9.172, 3.243], [-2.162, 3.057, 3.243], [-2.162, 7.643, 5.405], [-6.486, 7.643, 5.405], [-2.162, 1.529, 5.405], [-4.324, 6.115, 5.405], [-8.647, 6.115, 5.405], [0.0, 6.115, 5.405], [-2.159, 9.219, 7.51], [-4.308, 4.596, 7.556], [-0.004, 4.578, 7.558], [-4.335, 10.713, 7.576], [-6.49, 9.169, 7.576], [-2.16, 3.031, 7.6], [-2.138, 7.628, 9.618], [-4.356, 6.174, 9.682], [0.046, 6.063, 9.74], [-6.519, 7.662, 9.742], [-4.342, 12.219, 9.769], [2.16, 7.649, 9.787], [-2.109, 9.521, 11.404], [-4.275, 4.754, 11.882], [0.035, 4.603, 11.944], [-2.174, 3.141, 11.922], [-4.327, 10.74, 11.968], [-6.426, 9.103, 11.978], [-0.987, 7.375, 13.27], [-6.401, 7.717, 14.25], [-2.462, 2.102, 14.377], [3.963, 6.036, 15.032], [-3.672, 8.973, 15.062], [-4.91, 4.793, 15.097], [0.194, 3.956, 15.316], [-2.261, 6.322, 15.983], [0.559, 7.333, 17.363], [-5.845, 7.368, 18.008], [-3.856, 10.354, 18.1], [-1.765, 4.166, 18.308], [-4.974, 4.299, 18.74], [1.552, 4.228, 18.647], [-0.446, 1.147, 18.63], [-2.548, 7.48, 19.054], [-4.963, 8.562, 21.221], [-0.597, 5.565, 20.965], [-7.168, 5.515, 21.078], [-2.991, 2.308, 20.883], [0.416, 2.42, 21.466], [-3.911, 5.466, 21.641], [2.601, 5.515, 21.498], [-1.821, 8.795, 22.314]]}}, {"contact_face": "(10-11)", "contact_strains_percent": [-2.1, -3.8], "area_angstrom2": 105.8, "formula": "Te59Tl50Zn51", "electron_barrier_eV": 1.29, "hole_barrier_eV": 0.67, "interface_energy_J_per_m2": 0.19, "k_mesh": [4, 4, 1], "largest_force_eV_per_angstrom": 0.049, "relaxation_settled": true, "thickest_mixed_layer_angstrom": 5.0, "contact_atoms": 50, "contact_atoms_over_3.6_angstrom_from_the_semiconductors": 23, "structure_from_the_learned_potential": {"lattice_angstrom": [[8.647, 6.115, 0.0], [-8.647, 6.115, 0.0], [8.047, 0.653, 46.023]], "species": ["Tl", "Tl", "Tl", "Tl", "Tl", "Tl", "Tl", "Tl", "Tl", "Tl", "Tl", "Tl", "Tl", "Tl", "Te", "Te", "Tl", "Tl", "Tl", "Tl", "Tl", "Tl", "Te", "Te", "Te", "Te", "Zn", "Zn", "Zn", "Zn", "Zn", "Zn", "Te", "Te", "Te", "Te", "Te", "Te", "Te", "Te", "Zn", "Zn", "Zn", "Zn", "Zn", "Zn", "Zn", "Zn", "Te", "Te", "Te", "Te", "Te", "Te", "Te", "Te", "Zn", "Zn", "Zn", "Zn", "Te", "Te", "Te", "Te", "Zn", "Zn", "Zn", "Zn", "Te", "Te", "Te", "Te", "Zn", "Zn", "Zn", "Zn", "Te", "Te", "Te", "Te", "Zn", "Zn", "Zn", "Zn", "Te", "Te", "Te", "Te", "Zn", "Zn", "Zn", "Zn", "Te", "Te", "Te", "Te", "Zn", "Zn", "Zn", "Zn", "Te", "Te", "Te", "Te", "Zn", "Zn", "Zn", "Zn", "Zn", "Zn", "Zn", "Te", "Zn", "Te", "Te", "Te", "Te", "Te", "Te", "Zn", "Zn", "Te", "Zn", "Zn", "Zn", "Te", "Te", "Te", "Te", "Tl", "Tl", "Tl", "Tl", "Tl", "Tl", "Tl", "Tl", "Tl", "Tl", "Tl", "Tl", "Tl", "Te", "Tl", "Tl", "Tl", "Tl", "Tl", "Tl", "Tl", "Tl", "Tl", "Tl", "Tl", "Tl", "Tl", "Tl", "Tl", "Tl", "Tl"], "cartesian_positions_angstrom": [[2.759, 9.414, -20.416], [-2.443, 3.222, -20.366], [1.042, 3.408, -20.351], [4.816, 2.952, -20.946], [-0.655, 9.414, -20.582], [4.492, 6.122, -20.796], [-6.104, 6.67, -20.08], [7.841, 6.447, -20.697], [1.294, 6.504, -20.722], [-1.983, 6.437, -19.501], [-7.847, 5.071, -17.821], [0.763, 7.956, -17.752], [-4.325, 4.726, -17.717], [-0.7, 2.031, -17.737], [-4.384, 8.378, -17.828], [4.352, 7.483, -17.924], [6.164, 4.874, -17.09], [2.231, 4.915, -17.136], [-2.175, 7.155, -15.556], [-6.447, 7.227, -15.546], [-2.226, 2.568, -14.83], [2.229, 8.66, -14.84], [-4.341, 5.067, -14.393], [0.083, 4.79, -14.294], [-0.067, 10.89, -14.242], [4.314, 4.716, -14.147], [2.13, 3.415, -13.571], [-2.148, 9.593, -13.51], [-4.331, 6.126, -11.94], [0.102, 6.088, -11.958], [8.56, 6.094, -11.928], [4.323, 6.158, -11.834], [6.466, 7.667, -11.863], [2.186, 7.672, -11.865], [-2.126, 7.618, -11.83], [2.123, 1.515, -11.806], [-4.323, 4.6, -9.777], [-0.006, 4.599, -9.758], [0.004, 10.706, -9.741], [4.324, 4.564, -9.718], [-2.16, 3.064, -9.716], [2.165, 9.176, -9.714], [-2.147, 9.187, -9.65], [2.147, 3.083, -9.64], [-4.324, 6.1, -7.578], [0.016, 6.108, -7.572], [-0.016, 12.225, -7.566], [4.326, 6.113, -7.562], [6.479, 7.649, -7.565], [2.168, 7.645, -7.565], [-2.158, 7.62, -7.546], [-6.491, 7.622, -7.543], [-4.324, 4.586, -5.405], [0.0, 10.701, -5.405], [0.0, 4.586, -5.405], [4.324, 4.586, -5.405], [-2.162, 9.172, -5.405], [2.162, 3.057, -5.405], [2.162, 9.172, -5.405], [-2.162, 3.057, -5.405], [-2.162, 7.643, -3.243], [2.162, 1.529, -3.243], [2.162, 7.643, -3.243], [-2.162, 1.529, -3.243], [-8.647, 6.115, -3.243], [4.324, 6.115, -3.243], [-4.324, 6.115, -3.243], [0.0, 6.115, -3.243], [0.0, 10.701, -1.081], [4.324, 4.586, -1.081], [-4.324, 4.586, -1.081], [0.0, 4.586, -1.081], [2.162, 3.057, -1.081], [-2.162, 3.057, -1.081], [-2.162, 9.172, -1.081], [2.162, 9.172, -1.081], [2.162, 1.529, 1.081], [-2.162, 1.529, 1.081], [-2.162, 7.643, 1.081], [2.162, 7.643, 1.081], [4.324, 6.115, 1.081], [0.0, 6.115, 1.081], [-8.647, 6.115, 1.081], [-4.324, 6.115, 1.081], [4.324, 4.586, 3.243], [0.0, 4.586, 3.243], [0.0, 10.701, 3.243], [-4.324, 4.586, 3.243], [-2.162, 3.057, 3.243], [2.162, 9.172, 3.243], [2.162, 3.057, 3.243], [-2.162, 9.172, 3.243], [-2.162, 1.529, 5.405], [2.162, 7.643, 5.405], [2.162, 1.529, 5.405], [-2.162, 7.643, 5.405], [0.0, 6.115, 5.405], [-4.324, 6.115, 5.405], [4.324, 6.115, 5.405], [0.0, 0.0, 5.405], [-4.324, 4.558, 7.544], [-0.003, 10.69, 7.556], [0.004, 4.582, 7.559], [4.32, 4.586, 7.565], [-2.169, 9.171, 7.564], [2.166, 3.056, 7.563], [-2.151, 3.046, 7.575], [2.154, 9.157, 7.58], [-4.328, 6.135, 9.638], [8.635, 6.127, 9.69], [0.01, 6.13, 9.694], [-6.491, 7.628, 9.72], [4.327, 6.107, 9.726], [-2.164, 7.628, 9.722], [6.476, 7.646, 9.752], [2.172, 7.642, 9.765], [-4.326, 4.564, 11.818], [0.03, 4.579, 11.826], [-0.032, 10.718, 11.841], [-2.169, 9.196, 11.849], [2.181, 3.075, 11.848], [4.326, 4.593, 11.881], [-2.088, 3.042, 11.915], [2.078, 9.169, 11.924], [-4.331, 6.5, 13.564], [-2.172, 7.804, 14.176], [2.203, 1.732, 14.196], [-2.143, 1.894, 14.314], [2.09, 8.012, 14.346], [0.023, 5.53, 14.747], [0.019, 11.751, 14.746], [4.316, 5.777, 14.775], [-4.382, 3.93, 15.312], [-4.339, 8.904, 16.551], [-0.114, 2.795, 16.797], [-0.078, 8.825, 16.648], [6.568, 5.335, 17.471], [-2.464, 5.792, 17.3], [2.204, 5.585, 17.658], [-6.54, 6.388, 17.809], [-3.446, 2.144, 18.097], [-0.13, 7.292, 19.728], [2.153, 3.001, 19.612], [-3.46, 7.792, 19.76], [-0.748, 1.094, 19.952], [3.006, 7.363, 20.44], [0.393, 10.379, 19.947], [5.123, 4.951, 20.423], [-1.026, 4.299, 19.865], [-4.747, 4.492, 19.87], [0.339, 2.981, 22.619], [-3.013, 2.528, 22.097], [-4.785, 9.157, 22.799], [-1.413, 8.868, 22.521], [1.926, 9.344, 22.806], [0.726, 6.119, 22.789], [-2.803, 5.802, 22.474], [4.05, 6.272, 23.66], [7.41, 5.876, 23.049], [-6.43, 6.43, 21.962]]}, "structure_relaxed_in_r2scan": {"lattice_angstrom": [[8.647, 6.115, 0.0], [-8.647, 6.115, 0.0], [8.193, 0.856, 45.996]], "species": ["Tl", "Tl", "Tl", "Tl", "Tl", "Tl", "Tl", "Tl", "Tl", "Tl", "Tl", "Tl", "Tl", "Tl", "Te", "Te", "Tl", "Tl", "Tl", "Tl", "Tl", "Tl", "Te", "Te", "Te", "Te", "Zn", "Zn", "Zn", "Zn", "Zn", "Zn", "Te", "Te", "Te", "Te", "Te", "Te", "Te", "Te", "Zn", "Zn", "Zn", "Zn", "Zn", "Zn", "Zn", "Zn", "Te", "Te", "Te", "Te", "Te", "Te", "Te", "Te", "Zn", "Zn", "Zn", "Zn", "Te", "Te", "Te", "Te", "Zn", "Zn", "Zn", "Zn", "Te", "Te", "Te", "Te", "Zn", "Zn", "Zn", "Zn", "Te", "Te", "Te", "Te", "Zn", "Zn", "Zn", "Zn", "Te", "Te", "Te", "Te", "Zn", "Zn", "Zn", "Zn", "Te", "Te", "Te", "Te", "Zn", "Zn", "Zn", "Zn", "Te", "Te", "Te", "Te", "Zn", "Zn", "Zn", "Zn", "Zn", "Zn", "Zn", "Te", "Zn", "Te", "Te", "Te", "Te", "Te", "Te", "Zn", "Zn", "Te", "Zn", "Zn", "Zn", "Te", "Te", "Te", "Te", "Tl", "Tl", "Tl", "Tl", "Tl", "Tl", "Tl", "Tl", "Tl", "Tl", "Tl", "Tl", "Tl", "Te", "Tl", "Tl", "Tl", "Tl", "Tl", "Tl", "Tl", "Tl", "Tl", "Tl", "Tl", "Tl", "Tl", "Tl", "Tl", "Tl", "Tl"], "cartesian_positions_angstrom": [[2.702, 9.415, -20.405], [-2.546, 3.129, -20.414], [0.915, 3.39, -20.421], [4.777, 3.061, -21.099], [-0.73, 9.363, -20.375], [4.422, 6.142, -20.71], [-6.069, 6.802, -19.948], [7.71, 6.355, -20.709], [1.249, 6.481, -20.736], [-2.003, 6.362, -19.756], [-7.871, 5.054, -17.899], [0.839, 7.891, -17.727], [-4.328, 4.754, -17.777], [-0.611, 1.996, -17.821], [-4.079, 8.37, -17.92], [4.224, 7.465, -17.872], [6.21, 4.96, -17.04], [2.31, 4.772, -17.174], [-2.059, 7.192, -15.524], [-6.359, 7.28, -15.726], [-2.207, 2.607, -14.881], [2.227, 8.767, -14.82], [-4.302, 5.131, -14.432], [0.116, 4.787, -14.278], [-0.085, 10.935, -14.237], [4.316, 4.682, -14.124], [2.142, 3.415, -13.523], [-2.131, 9.634, -13.435], [-4.323, 6.14, -11.975], [0.115, 6.084, -11.962], [8.543, 6.106, -11.925], [4.323, 6.159, -11.824], [6.452, 7.686, -11.893], [2.194, 7.677, -11.87], [-2.109, 7.624, -11.812], [2.116, 1.503, -11.799], [-4.324, 4.613, -9.79], [-0.01, 4.594, -9.752], [0.005, 10.71, -9.735], [4.326, 4.564, -9.708], [-2.173, 3.06, -9.738], [2.17, 9.176, -9.725], [-2.143, 9.189, -9.642], [2.144, 3.076, -9.647], [-4.327, 6.097, -7.589], [0.017, 6.107, -7.577], [-0.02, 12.229, -7.569], [4.325, 6.119, -7.562], [6.478, 7.656, -7.568], [2.167, 7.651, -7.563], [-2.158, 7.62, -7.539], [-6.491, 7.625, -7.539], [-4.324, 4.586, -5.405], [0.0, 10.701, -5.405], [0.0, 4.586, -5.405], [4.324, 4.586, -5.405], [-2.162, 9.172, -5.405], [2.162, 3.057, -5.405], [2.162, 9.172, -5.405], [-2.162, 3.057, -5.405], [-2.162, 7.643, -3.243], [2.162, 1.529, -3.243], [2.162, 7.643, -3.243], [-2.162, 1.529, -3.243], [-8.647, 6.115, -3.243], [4.324, 6.115, -3.243], [-4.324, 6.115, -3.243], [0.0, 6.115, -3.243], [0.0, 10.701, -1.081], [4.324, 4.586, -1.081], [-4.324, 4.586, -1.081], [0.0, 4.586, -1.081], [2.162, 3.057, -1.081], [-2.162, 3.057, -1.081], [-2.162, 9.172, -1.081], [2.162, 9.172, -1.081], [2.162, 1.529, 1.081], [-2.162, 1.529, 1.081], [-2.162, 7.643, 1.081], [2.162, 7.643, 1.081], [4.324, 6.115, 1.081], [0.0, 6.115, 1.081], [-8.647, 6.115, 1.081], [-4.324, 6.115, 1.081], [4.324, 4.586, 3.243], [0.0, 4.586, 3.243], [0.0, 10.701, 3.243], [-4.324, 4.586, 3.243], [-2.162, 3.057, 3.243], [2.162, 9.172, 3.243], [2.162, 3.057, 3.243], [-2.162, 9.172, 3.243], [-2.162, 1.529, 5.405], [2.162, 7.643, 5.405], [2.162, 1.529, 5.405], [-2.162, 7.643, 5.405], [0.0, 6.115, 5.405], [-4.324, 6.115, 5.405], [4.324, 6.115, 5.405], [0.0, 0.0, 5.405], [-4.323, 4.563, 7.542], [-0.006, 10.692, 7.553], [0.006, 4.582, 7.556], [4.323, 4.589, 7.563], [-2.17, 9.168, 7.571], [2.168, 3.056, 7.567], [-2.15, 3.049, 7.577], [2.152, 9.16, 7.582], [-4.326, 6.12, 9.655], [8.632, 6.123, 9.695], [0.015, 6.129, 9.699], [-6.486, 7.625, 9.717], [4.328, 6.103, 9.733], [-2.163, 7.626, 9.728], [6.477, 7.649, 9.748], [2.174, 7.648, 9.758], [-4.32, 4.553, 11.832], [0.04, 4.597, 11.834], [-0.037, 10.724, 11.843], [-2.171, 9.193, 11.862], [2.186, 3.075, 11.848], [4.331, 4.599, 11.881], [-2.063, 3.039, 11.927], [2.067, 9.172, 11.928], [-4.351, 6.535, 13.503], [-2.188, 7.782, 14.183], [2.18, 1.713, 14.172], [-2.11, 1.886, 14.309], [2.074, 7.951, 14.303], [0.031, 5.514, 14.769], [-0.009, 11.743, 14.757], [4.334, 5.789, 14.788], [-4.41, 3.817, 15.377], [-4.361, 8.897, 16.478], [-0.221, 2.86, 16.854], [-0.018, 8.827, 16.593], [6.573, 5.249, 17.615], [-2.621, 5.784, 17.383], [2.282, 5.589, 17.767], [-6.555, 6.485, 17.832], [-3.414, 2.061, 18.257], [-0.168, 7.215, 19.647], [2.053, 3.039, 19.748], [-3.538, 7.791, 19.789], [-0.7, 1.059, 19.956], [2.924, 7.321, 20.502], [0.437, 10.349, 19.899], [5.147, 4.98, 20.506], [-1.19, 4.265, 19.906], [-4.864, 4.426, 19.882], [0.287, 3.08, 22.602], [-3.04, 2.531, 22.091], [-4.853, 9.156, 22.796], [-1.405, 8.933, 22.462], [1.912, 9.298, 22.825], [0.705, 6.188, 22.904], [-2.702, 5.897, 22.378], [4.035, 6.317, 23.622], [7.59, 5.964, 22.966], [-6.365, 6.365, 22.018]]}}, {"contact_face": "(0001)", "contact_strains_percent": [-0.1, -2.1], "area_angstrom2": 105.8, "formula": "Te54Tl60Zn46", "electron_barrier_eV": 1.33, "hole_barrier_eV": 0.63, "interface_energy_J_per_m2": 0.25, "rough_electron_barriers_at_the_semiconductors_upper_and_lower_faces_from_the_field_in_its_middle_eV": [1.1, 1.55], "k_mesh": [4, 2, 1], "largest_force_eV_per_angstrom": 0.044, "relaxation_settled": true, "thickest_mixed_layer_angstrom": 3.2, "contact_atoms": 60, "contact_atoms_over_3.6_angstrom_from_the_semiconductors": 39, "structure_from_the_learned_potential": {"lattice_angstrom": [[0.0, 6.115, 0.0], [-17.295, 0.0, 0.0], [3.818, 2.428, 46.099]], "species": ["Tl", "Tl", "Tl", "Tl", "Tl", "Tl", "Tl", "Tl", "Tl", "Tl", "Tl", "Tl", "Tl", "Tl", "Tl", "Tl", "Tl", "Te", "Tl", "Tl", "Tl", "Te", "Te", "Te", "Te", "Zn", "Te", "Zn", "Zn", "Zn", "Zn", "Te", "Te", "Te", "Te", "Te", "Te", "Te", "Zn", "Zn", "Zn", "Zn", "Zn", "Zn", "Zn", "Zn", "Te", "Te", "Te", "Te", "Te", "Te", "Te", "Te", "Zn", "Zn", "Zn", "Zn", "Te", "Te", "Te", "Te", "Zn", "Zn", "Zn", "Zn", "Te", "Te", "Te", "Te", "Zn", "Zn", "Zn", "Zn", "Te", "Te", "Te", "Te", "Zn", "Zn", "Zn", "Zn", "Te", "Te", "Te", "Te", "Zn", "Zn", "Zn", "Zn", "Te", "Te", "Te", "Te", "Zn", "Zn", "Zn", "Zn", "Te", "Zn", "Zn", "Te", "Te", "Te", "Zn", "Zn", "Zn", "Zn", "Zn", "Te", "Te", "Zn", "Te", "Te", "Tl", "Te", "Zn", "Te", "Te", "Tl", "Tl", "Tl", "Tl", "Te", "Te", "Tl", "Tl", "Tl", "Tl", "Tl", "Tl", "Tl", "Tl", "Tl", "Tl", "Tl", "Tl", "Tl", "Tl", "Tl", "Tl", "Tl", "Tl", "Tl", "Tl", "Tl", "Tl", "Tl", "Tl", "Tl", "Tl", "Tl", "Tl", "Tl", "Tl", "Tl", "Tl", "Tl", "Tl", "Tl"], "cartesian_positions_angstrom": [[-4.337, 1.843, -20.748], [-9.524, 5.004, -19.815], [-0.825, 2.201, -20.488], [-5.899, 5.041, -20.115], [-16.309, 5.468, -19.804], [-2.39, 5.182, -20.212], [-10.959, 2.011, -19.123], [-14.409, 2.089, -19.28], [-12.916, 4.993, -19.084], [-7.529, 1.969, -19.627], [-3.616, 2.827, -17.78], [-17.028, 3.135, -17.527], [-7.686, 5.038, -17.075], [-4.455, 5.835, -16.975], [-1.199, 6.299, -16.974], [-14.949, 5.97, -16.392], [-10.904, 5.917, -16.36], [-6.566, 2.0, -16.457], [-10.781, 2.56, -14.732], [-15.141, 2.642, -14.697], [-2.131, 2.624, -14.717], [-12.933, 4.818, -14.194], [-17.292, 4.939, -14.289], [-4.346, 4.709, -14.091], [-8.673, 4.717, -14.063], [-6.489, 3.19, -14.023], [-6.491, 1.563, -11.928], [-12.965, 6.125, -11.845], [-4.306, 0.048, -11.876], [-17.287, 6.138, -11.876], [-8.675, 0.064, -11.832], [-15.124, 1.522, -11.832], [-10.833, 1.542, -11.827], [-2.144, 1.536, -11.836], [-12.977, 4.575, -9.715], [0.004, 4.577, -9.743], [-4.334, 4.599, -9.737], [-8.636, 4.591, -9.723], [-6.482, 3.061, -9.743], [-2.169, 3.083, -9.705], [-10.804, 3.082, -9.695], [-15.134, 3.06, -9.693], [-12.968, 6.116, -7.567], [-0.004, 6.108, -7.578], [-4.329, 6.117, -7.569], [-8.639, 6.119, -7.565], [-6.484, 1.537, -7.574], [-2.164, 1.527, -7.561], [-10.806, 1.528, -7.555], [-15.136, 1.518, -7.551], [-12.971, 4.586, -5.405], [-8.647, 4.586, -5.405], [-4.324, 4.586, -5.405], [0.0, 4.586, -5.405], [-10.809, 3.057, -5.405], [-6.486, 3.057, -5.405], [-2.162, 3.057, -5.405], [-15.133, 3.057, -5.405], [-10.809, 1.529, -3.243], [-6.486, 1.529, -3.243], [-2.162, 1.529, -3.243], [-15.133, 1.529, -3.243], [-8.647, 0.0, -3.243], [-4.324, 0.0, -3.243], [0.0, 0.0, -3.243], [-12.971, 0.0, -3.243], [-8.647, 4.586, -1.081], [-4.324, 4.586, -1.081], [0.0, 4.586, -1.081], [-12.971, 4.586, -1.081], [-6.486, 3.057, -1.081], [-2.162, 3.057, -1.081], [-15.133, 3.057, -1.081], [-10.809, 3.057, -1.081], [-6.486, 1.529, 1.081], [-2.162, 1.529, 1.081], [-15.133, 1.529, 1.081], [-10.809, 1.529, 1.081], [-4.324, 0.0, 1.081], [0.0, 0.0, 1.081], [-12.971, 0.0, 1.081], [-8.647, 0.0, 1.081], [-4.324, 4.586, 3.243], [0.0, 4.586, 3.243], [-12.971, 4.586, 3.243], [-8.647, 4.586, 3.243], [-2.162, 3.057, 3.243], [-15.133, 3.057, 3.243], [-10.809, 3.057, 3.243], [-6.486, 3.057, 3.243], [-2.162, 1.529, 5.405], [-15.133, 1.529, 5.405], [-10.809, 1.529, 5.405], [-6.486, 1.529, 5.405], [0.0, 0.0, 5.405], [-12.971, 0.0, 5.405], [-8.647, 0.0, 5.405], [-4.324, 0.0, 5.405], [-4.34, 4.503, 7.508], [-2.099, 3.063, 7.538], [-15.106, 3.073, 7.554], [-12.954, 4.599, 7.565], [-17.278, 4.603, 7.582], [-8.67, 4.59, 7.584], [-6.57, 3.013, 7.594], [-10.819, 3.036, 7.587], [-4.322, 0.33, 9.225], [-17.207, 0.041, 9.718], [-13.005, 0.047, 9.705], [-15.128, 1.597, 9.726], [-6.517, 1.526, 9.793], [-8.681, 6.067, 9.773], [-2.132, 1.623, 9.797], [-10.802, 1.548, 9.788], [-2.989, 4.616, 11.192], [-12.996, 4.679, 11.876], [-10.872, 3.152, 11.918], [-8.618, 4.65, 12.034], [-17.325, 4.947, 12.12], [-5.698, 3.234, 12.426], [-15.19, 2.628, 12.69], [-1.359, 1.569, 13.21], [-8.116, 1.35, 13.716], [-4.271, 6.185, 13.993], [-11.221, 1.874, 14.31], [-13.958, 0.072, 14.39], [-10.278, 4.914, 15.035], [-1.723, 4.435, 14.977], [-6.941, 4.933, 15.496], [-4.493, 2.767, 15.59], [-13.282, 3.3, 16.724], [-4.858, 6.228, 17.807], [-10.09, 2.901, 17.935], [-16.657, 3.674, 17.181], [-1.507, 0.808, 17.156], [-15.396, 6.696, 17.287], [-11.931, 6.193, 17.703], [-6.719, 2.903, 18.188], [-8.448, 6.028, 18.322], [-2.815, 3.622, 18.286], [-16.817, 1.832, 20.082], [-14.674, 4.844, 19.921], [-3.018, 1.138, 20.443], [-0.665, 4.917, 20.22], [-6.454, 1.21, 21.064], [-4.878, 4.324, 20.701], [-9.934, 1.477, 21.123], [-8.188, 4.305, 21.154], [-13.297, 1.893, 20.055], [-11.431, 4.72, 20.621], [-15.917, 3.456, 22.79], [-14.346, 6.454, 22.835], [-2.355, 3.462, 22.758], [-0.51, 6.667, 23.081], [-5.78, 3.374, 23.727], [-4.08, 6.406, 23.481], [-9.191, 3.05, 24.147], [-7.729, 6.167, 23.926], [-12.51, 3.103, 23.229], [-11.087, 6.071, 23.87]]}, "structure_relaxed_in_r2scan": {"lattice_angstrom": [[0.0, 6.115, 0.0], [-17.295, 0.0, 0.0], [4.109, 2.697, 45.978]], "species": ["Tl", "Tl", "Tl", "Tl", "Tl", "Tl", "Tl", "Tl", "Tl", "Tl", "Tl", "Tl", "Tl", "Tl", "Tl", "Tl", "Tl", "Te", "Tl", "Tl", "Tl", "Te", "Te", "Te", "Te", "Zn", "Te", "Zn", "Zn", "Zn", "Zn", "Te", "Te", "Te", "Te", "Te", "Te", "Te", "Zn", "Zn", "Zn", "Zn", "Zn", "Zn", "Zn", "Zn", "Te", "Te", "Te", "Te", "Te", "Te", "Te", "Te", "Zn", "Zn", "Zn", "Zn", "Te", "Te", "Te", "Te", "Zn", "Zn", "Zn", "Zn", "Te", "Te", "Te", "Te", "Zn", "Zn", "Zn", "Zn", "Te", "Te", "Te", "Te", "Zn", "Zn", "Zn", "Zn", "Te", "Te", "Te", "Te", "Zn", "Zn", "Zn", "Zn", "Te", "Te", "Te", "Te", "Zn", "Zn", "Zn", "Zn", "Te", "Zn", "Zn", "Te", "Te", "Te", "Zn", "Zn", "Zn", "Zn", "Zn", "Te", "Te", "Zn", "Te", "Te", "Tl", "Te", "Zn", "Te", "Te", "Tl", "Tl", "Tl", "Tl", "Te", "Te", "Tl", "Tl", "Tl", "Tl", "Tl", "Tl", "Tl", "Tl", "Tl", "Tl", "Tl", "Tl", "Tl", "Tl", "Tl", "Tl", "Tl", "Tl", "Tl", "Tl", "Tl", "Tl", "Tl", "Tl", "Tl", "Tl", "Tl", "Tl", "Tl", "Tl", "Tl", "Tl", "Tl", "Tl", "Tl"], "cartesian_positions_angstrom": [[-4.377, 1.861, -20.85], [-9.449, 4.844, -19.822], [-0.82, 2.192, -20.722], [-5.839, 5.042, -20.087], [-16.249, 5.542, -19.882], [-2.311, 5.198, -20.676], [-11.055, 1.715, -19.159], [-14.522, 2.014, -19.111], [-12.846, 4.725, -18.892], [-7.63, 1.888, -19.517], [-3.731, 2.983, -17.97], [-17.079, 3.316, -17.669], [-7.514, 5.06, -17.053], [-4.34, 5.932, -16.79], [-1.158, 6.456, -17.191], [-14.861, 6.027, -16.336], [-10.831, 5.866, -16.269], [-6.484, 2.05, -16.446], [-10.775, 2.528, -14.692], [-15.224, 2.688, -14.694], [-2.125, 2.617, -14.758], [-12.922, 4.756, -14.148], [-17.318, 5.061, -14.418], [-4.342, 4.69, -14.024], [-8.662, 4.693, -14.052], [-6.484, 3.18, -13.987], [-6.5, 1.55, -11.902], [-12.976, 6.118, -11.853], [-4.296, 0.064, -11.847], [-17.292, 6.146, -11.924], [-8.689, 0.036, -11.838], [-15.129, 1.537, -11.849], [-10.832, 1.53, -11.808], [-2.143, 1.559, -11.852], [-12.984, 4.574, -9.71], [0.003, 4.587, -9.764], [-4.328, 4.596, -9.72], [-8.637, 4.587, -9.71], [-6.48, 3.061, -9.738], [-2.161, 3.078, -9.71], [-10.809, 3.085, -9.692], [-15.143, 3.058, -9.704], [-12.974, 6.12, -7.569], [-0.004, 6.106, -7.591], [-4.324, 6.121, -7.566], [-8.641, 6.123, -7.564], [-6.483, 1.536, -7.566], [-2.16, 1.53, -7.558], [-10.808, 1.526, -7.55], [-15.14, 1.522, -7.551], [-12.971, 4.586, -5.405], [-8.647, 4.586, -5.405], [-4.324, 4.586, -5.405], [0.0, 4.586, -5.405], [-10.809, 3.057, -5.405], [-6.486, 3.057, -5.405], [-2.162, 3.057, -5.405], [-15.133, 3.057, -5.405], [-10.809, 1.529, -3.243], [-6.486, 1.529, -3.243], [-2.162, 1.529, -3.243], [-15.133, 1.529, -3.243], [-8.647, 0.0, -3.243], [-4.324, 0.0, -3.243], [0.0, 0.0, -3.243], [-12.971, 0.0, -3.243], [-8.647, 4.586, -1.081], [-4.324, 4.586, -1.081], [0.0, 4.586, -1.081], [-12.971, 4.586, -1.081], [-6.486, 3.057, -1.081], [-2.162, 3.057, -1.081], [-15.133, 3.057, -1.081], [-10.809, 3.057, -1.081], [-6.486, 1.529, 1.081], [-2.162, 1.529, 1.081], [-15.133, 1.529, 1.081], [-10.809, 1.529, 1.081], [-4.324, 0.0, 1.081], [0.0, 0.0, 1.081], [-12.971, 0.0, 1.081], [-8.647, 0.0, 1.081], [-4.324, 4.586, 3.243], [0.0, 4.586, 3.243], [-12.971, 4.586, 3.243], [-8.647, 4.586, 3.243], [-2.162, 3.057, 3.243], [-15.133, 3.057, 3.243], [-10.809, 3.057, 3.243], [-6.486, 3.057, 3.243], [-2.162, 1.529, 5.405], [-15.133, 1.529, 5.405], [-10.809, 1.529, 5.405], [-6.486, 1.529, 5.405], [0.0, 0.0, 5.405], [-12.971, 0.0, 5.405], [-8.647, 0.0, 5.405], [-4.324, 0.0, 5.405], [-4.348, 4.512, 7.514], [-2.106, 3.065, 7.536], [-15.111, 3.056, 7.568], [-12.964, 4.593, 7.564], [-17.28, 4.598, 7.582], [-8.674, 4.583, 7.581], [-6.578, 3.005, 7.601], [-10.826, 3.028, 7.6], [-4.353, 0.351, 9.203], [-17.213, 0.015, 9.737], [-13.022, 0.019, 9.724], [-15.136, 1.586, 9.738], [-6.539, 1.529, 9.802], [-8.691, 6.039, 9.786], [-2.149, 1.604, 9.777], [-10.815, 1.521, 9.782], [-2.958, 4.572, 11.168], [-13.012, 4.595, 11.852], [-10.878, 3.089, 11.938], [-8.642, 4.612, 12.022], [-17.362, 4.99, 12.153], [-5.714, 3.274, 12.424], [-15.272, 2.601, 12.714], [-1.464, 1.611, 13.18], [-8.081, 1.3, 13.654], [-4.41, 6.151, 14.069], [-11.143, 1.831, 14.318], [-13.865, 0.009, 14.373], [-10.286, 4.864, 15.071], [-1.896, 4.515, 15.024], [-6.96, 4.95, 15.678], [-4.604, 2.757, 15.536], [-13.217, 3.323, 16.518], [-4.686, 6.256, 17.826], [-10.141, 2.802, 18.328], [-16.721, 3.883, 17.023], [-1.38, 0.788, 17.295], [-15.231, 6.962, 17.197], [-11.962, 6.07, 17.711], [-6.612, 2.874, 18.447], [-8.386, 5.936, 18.665], [-2.912, 3.508, 18.174], [-16.77, 1.81, 19.89], [-14.784, 4.806, 19.552], [-3.001, 1.355, 20.531], [-0.981, 4.833, 20.303], [-6.357, 1.291, 21.243], [-4.74, 4.486, 20.736], [-9.832, 1.533, 21.431], [-8.15, 4.352, 21.462], [-13.184, 2.065, 19.785], [-11.406, 4.931, 20.708], [-15.989, 3.511, 22.48], [-14.345, 6.37, 22.331], [-2.363, 3.386, 22.981], [-0.451, 6.751, 22.91], [-5.741, 3.344, 23.685], [-3.912, 6.331, 23.514], [-9.246, 3.008, 24.311], [-7.631, 6.204, 24.061], [-12.627, 2.932, 22.967], [-11.105, 5.958, 23.965]]}}], "notes_on_the_results": {"notes": ["in cells 1, 2 and 3 the two interfaces together are rich in the semiconductor's anions, as the search could choose among a face's endings and add atoms; a real contact with fewer to draw on could have another barrier", "the chemical potentials given are in the middle of the range that the two crystals allow; the search could add or remove atoms at those, as if from a reservoir, and the interface energy includes what that gained; had the two crystals been their only source, with pure elements left over, the same cells would give about 0.5 J/m², or less if those elements reacted in turn", "in all of its cells the two crystals have mixed, so the interface isn't abrupt: the barrier there is that of the mixed layer found, and not of the contact's own crystal and face, and the interface energy includes the heat of that reaction, as far as this thin cell and short search let it go", "in cell 3 the thin contact has sheared, changed its structure or lost its order, as most atoms in its middle have left its crystal's sites, and the interface energy includes what that gained", "the calculated gap is 0.2 to 0.4 eV narrower than the measured one"]}, "run_times": ["structure search with the learned potential PET-MAD, 3 runs (104 to 160 atoms): 481 to 688 s each on 16 vCPUs (AMD EPYC).", "r²SCAN relaxation in our DFT code (104 atoms): 191 s on 16 vCPUs (AMD EPYC).", "r²SCAN single point in our DFT code (104 atoms): 872 s on 16 vCPUs (AMD EPYC).", "r²SCAN relaxation in our DFT code, 2 runs (160 atoms): 211 to 353 s each on 60 vCPUs (AMD EPYC).", "r²SCAN single point in our DFT code, 2 runs (160 atoms): 111 to 291 s each on 60 vCPUs (AMD EPYC)."]}